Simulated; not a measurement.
{"formula": "AgTcF5", "space_group": "C2/c", "property": "band gap", "method": {"name": "HSE06, without phonons or spin–orbit coupling", "program": "dft", "known_error": "In our one test on a magnet of a 4d or 5d metal HSE06's gap was about 2 eV wider than the measured one, and in 44 magnetic insulators of 3d metals it missed by 0.7 eV on average."}, "notes": ["HSE06's band edges were sought on its k-mesh, at points where the ground state's bands lie at or near their edges, and where its own levels pointed to a narrower gap. So a place that symmetry doesn't fix is usually taken from those bands, and is only rough.", "Excitations within a partly filled d shell can absorb light far below this gap.", "Coordinates of k are in the reciprocal axes of the conventional cell.", "The remaining notes are on the crystal's structure and ground state.", "r²SCAN can choose the wrong magnetic order, or give one to a crystal that really has none."], "structure": {"cell": {"a": 8.914, "b": 6.752, "c": 7.844, "beta": 112.26}, "sites": [["Ag", "4e", 0, 0.4822, 0.25], ["Tc", "4a", 0, 0, 0], ["F", "4e", 0, 0.0504, 0.25], ["F", "8f", 0.0572, 0.275, 0.9973], ["F", "8f", 0.2233, 0.0756, 0.6105]], "relaxed_in": "r²SCAN", "starting_structure": "a calculated one from the Alexandria database"}, "values": {"band_gap_eV": 3.18, "gap_type": "indirect", "valence_top_at": "zone-boundary point k = (0, 0, 0.5)", "conduction_bottom_at": "Γ", "least_direct_gap_eV": 3.23, "least_direct_gap_at": "near k = (0.24, 0.26, −0.01)"}, "ground_state": {"method": "r²SCAN", "program": "dft", "energy_above_hull_meV_per_atom": 11, "band_gap_eV": 1.72, "magnetic_order": "antiferromagnetic"}, "notes_on_the_results": {"notes": ["The remaining notes are on the crystal's structure and ground state.", "Another structure of this formula, one built by analogy with a form of AgCoF₅, in space group C2/c too but with its atoms arranged differently, lies 6 meV per atom below the crystal."]}, "run_times": {"this_property": ["HSE06 single point with band energies (14 atoms, 45 k-points, bands at 10 k-points, spin-polarised): 73 s on 16 vCPUs (Intel Xeon)."]}}